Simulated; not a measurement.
{"formula": "InZrF5", "space_group": "P2_1/c", "property": "lattice thermal conductivity", "of": {"temperature_K": 600}, "method": {"name": "the phonons' Boltzmann equation by relaxation times, with three-phonon and isotope scattering, and wave-like tunnelling between branches, on forces from r²SCAN", "program": "The DFT code and phono3py 4.13, with our own scripts for the force constants", "known_error": "In our tests near 300 K, some in PBEsol, crystals that were too anharmonic for this method or had imaginary modes came out at 0.3 to 4 times the measured value."}, "notes": ["The crystal is taken as perfectly ordered, and any mixing of its elements on one kind of site, as in a solid solution, would usually lower the conductivity, and greatly if their masses differ widely.", "An element's sites are numbered in the order in which the structure lists them.", "Wavevectors q are in the reciprocal axes of the conventional cell.", "The remaining notes are on the crystal's structure and ground state.", "The gap of a halide in r²SCAN is typically 25 to 35% too narrow, by our tests."], "caution": "Some of these results are doubtful; see the notes after them.", "structure": {"cell": {"a": 7.361, "b": 7.972, "c": 7.894, "beta": 113.61}, "sites": [["In", "4e", 0.0185, 0.0951, 0.3006], ["Zr", "4e", 0.4871, 0.663, 0.662], ["F", "4e", 0.195, 0.7104, 0.5963], ["F", "4e", 0.226, 0.2178, 0.6793], ["F", "4e", 0.324, 0.0086, 0.9395], ["F", "4e", 0.477, 0.7128, 0.929], ["F", "4e", 0.485, 0.5627, 0.2051]], "relaxed_in": "r²SCAN", "starting_structure": "a guess, made by putting other elements into another crystal's structure, and relaxing or resizing it with learned potentials"}, "values": {"conductivity_W_per_m_K": null}, "ground_state": {"method": "r²SCAN", "program": "dft", "energy_above_hull_meV_per_atom": 6, "magnetic_order": "none"}, "notes_on_the_results": {"notes": ["The conductivity isn't settled, since the fitted force constants give imaginary phonons, among them one of 11i cm⁻¹ at q = (1/4, 0, 0) (in the Brillouin zone of P2_1/c), with 44% of its kinetic energy on F (13% on F4 and 11% on F1), 43% on In and 13% on Zr, so the crystal may be unstable at 0 K in this method, though the error from the fit or the k-points can be as large in a soft mode.", "With the imaginary modes simply left out, phono3py gives 0.79 W/(m K) at 600 K, as a mean over directions, with principal values from 0.62 to 0.93. That is by relaxation times and tunnelling, and without four-phonon scattering. It may be far off, and counts as no value. In our test in DFT, five real crystals with modes of up to 110i cm⁻¹ came out at 0.3 to 1.9 times their measured conductivities.", "In its harmonic spectrum, by frozen waves, a mode at Γ or on the zone's boundary is too soft, beside the calculation's noise, to be sure of its frequency or that it's real."]}, "run_times": {"this_property": ["Drawing of randomly displaced supercells: 4 s on 4 vCPUs (AMD EPYC).", "r²SCAN single point, 74 runs: from 10 s (112 atoms, 2 k-points) to 40 s (140 atoms, 6 k-points) on 16 vCPUs (AMD EPYC), summing to 25 min.", "r²SCAN DFPT permittivity and Born charges with their ground state (28 atoms, 3×3×3 k-mesh, further k-points of its own for the field's response): 23 s on 16 vCPUs (AMD EPYC).", "phono3py, harmonic phonons, after a fit of force constants to given forces (28 atoms, 175 q-points): 4.1 min on 16 vCPUs (Intel Xeon).", "phono3py, phonon Boltzmann transport by relaxation times with three-phonon scattering, after a fit of force constants to given forces (28 atoms, 175 q-points): 5.8 min on 16 vCPUs (Intel Xeon).", "Together these used 9.4 vCPU-hours."]}}